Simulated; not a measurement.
{"formula": "CaNpTcO6", "space_group": "P-31c", "property": "relaxed structure and formation energy", "method": {"name": "r²SCAN", "program": "dft", "known_error": "On compounds of Pa to Cm in our tests, with or without rVV10, it missed over 50 measured formation enthalpies by 0.07 to 0.08 eV per atom and 147 volumes by 2.2% on average."}, "notes": ["A learned potential took the relaxation's first steps, and DFT finished it. No distortion of lower symmetry was looked for, except any that an order of spins or orbitals brings, so the crystal may be unstable against one.", "The values with spin–orbit coupling rest on a further run, with no atom moved and the spins started along c. All the others leave it out. With Pa to Cm we haven't tested the coupling's effect on the formation energy against measurement, and it can differ much between functionals and between programs.", "The hull is built from a list of measured and predicted phases of these elements, in the same method. Most of those were relaxed by a learned potential and then loosely by DFT, which in a few left the potential's cell as it was.", "In our tests the cohesive energies of 22 transition metals missed by 0.4 eV per atom on average, and a compound carries its elements' errors in proportion.", "In our tests the cohesive energies of Th to Cm missed by up to 1 eV per atom.", "The density takes Tc's mass number as 98.", "Our list of phases has no other structure of this formula, so none was compared.", "A partly filled 5f shell has several states in r²SCAN, and a calculation can end in one that is up to 0.1 eV per atom above the lowest, with another gap and another ranking of the magnetic orders.", "The moments on neptunium are the spins alone, without the orbital moment, which opposes the spin and is usually as large or larger. The real moments on neptunium, and their order, may be quite different, or they may vanish.", "With spin–orbit coupling a gap in r²SCAN is usually too narrow, so it needn't be nearer the real one than the gap without.", "r²SCAN can choose the wrong magnetic order, or give one to a crystal that really has none."], "caution": "Some of these results are doubtful; see the notes after them.", "values": {"formation_energy_eV_per_atom": -2.697, "energy_above_hull_meV_per_atom": 38, "cohesive_energy_eV_per_atom": 6.0, "band_gap_eV": 1.12, "gap_is_direct": false, "least_direct_gap_eV": 1.22, "density_g_per_cm3": 6.28, "volume_Å3_per_atom": 13.83, "magnetic_order": "ferromagnetic", "kind_of_order_is_decided_in_this_method": false, "net_moment_μB_per_formula_unit": 4.0, "formation_energy_with_spin_orbit_eV_per_atom": -2.726, "band_gap_with_spin_orbit_eV": 0.98, "dimensions_of_bonding": 3, "is_polar": false, "nearest_neighbours_Å": {"Tc–O": 2.0, "Np–O": 2.08, "Ca–O": 2.38}, "neighbours": {"Ca": "6 O at 2.38 Å [CaO₆ octahedron]", "Np": "6 O at 2.08 Å [NpO₆ octahedron, angles 79 to 96°]", "Tc": "6 O at 2.00 Å [TcO₆ octahedron, angles 82 to 94°]", "O": "1 Tc at 2.00 Å, 1 Np at 2.08 Å and 1 Ca at 2.38 Å"}, "shortest_distances_of_other_pairs_Å": {"Np–Tc": 3.11, "Ca–Np": 3.97, "Ca–Tc": 3.97}, "lowest_mixture_of_other_formulas": [{"formula": "CaTcO4", "space_group": "I4_1/a", "share_of_atoms": 0.667, "formation_energy_eV_per_atom": -2.259, "structure_is_from": "OQMD"}, {"formula": "NpO2", "space_group": "Fm-3m", "share_of_atoms": 0.333, "formation_energy_eV_per_atom": -3.689, "structure_is_from": "the Materials Project"}], "energy_above_that_mixture_meV_per_atom": 38}, "structure": {"cell": {"a": 5.392, "c": 9.884}, "sites": [["Ca", "2b", 0, 0, 0], ["Np", "2c", "1/3", "2/3", 0.25], ["Tc", "2d", "2/3", "1/3", 0.25], ["O", "12i", 0.0107, 0.3628, 0.6413]], "relaxed_in": "r²SCAN", "before_relaxation": {"source": "a calculated one from the Alexandria database", "space_group": "P-31c", "cell": {"a": 5.424, "c": 10.072}, "sites": [["Ca", "2b", 0, 0, 0], ["Np", "2c", "1/3", "2/3", 0.25], ["Tc", "2d", "2/3", "1/3", 0.25], ["O", "12i", 0.0113, 0.3634, 0.6416]]}}, "notes_on_the_results": {"notes": ["Through its 6 O, Ca shares corners with 6 Np and 6 Tc. Through its 6 O, Np shares edges with 3 Tc, and corners with 6 Ca. Through its 6 O, Tc shares edges with 3 Np, and corners with 6 Ca.", "The formation energy is relative to fcc Ca, α-Np, hcp Tc and O₂ molecules.", "Technetium and neptunium have no stable isotopes, so this crystal is radioactive.", "The magnetic order is undecided, since the lowest states are too close to rank with confidence.", "The gap depends on the order: in r²SCAN and on the same k-points, another state, with opposed spins and no net moment, has a gap that is 0.15 eV wider.", "The band gap is indirect, from Γ to M. Both edges of the gap belong to the majority spin. The least direct gap within one spin lies at Γ. r²SCAN puts the filled 5f levels of neptunium too high and the empty ones too low, so the real gap may be much wider than r²SCAN's, as it was by 1.5 to 2 eV in our tests of three dioxides."]}, "run_times": {"relaxation_and_ground_state": ["The learned potential PET-OMat, first guess at the structure, which DFT may not use (18 atoms): 8 s on 4 vCPUs (Intel Xeon).", "r²SCAN single point, 10 runs (18 atoms): from 19 s (48 k-points, light settings) to 63 s (48 k-points, spin-polarised) on 4 vCPUs (Intel Xeon), summing to 8.1 min.", "r²SCAN single point, 26 runs (spin-polarised): from 22 s (36 atoms, 24 k-points, light settings) to 6.6 min (36 atoms, 50 k-points, light settings) on 16 vCPUs (Intel Xeon), summing to 34 min.", "r²SCAN relaxation (18 atoms, 48 k-points, spin-polarised, 5 steps): 42 s on 16 vCPUs (Intel Xeon).", "r²SCAN single point with band energies, 2 runs (18 atoms, 196 k-points, spin-polarised): 19 s (bands at 52 k-points) and 31 s (bands at 9 k-points) on 16 vCPUs.", "r²SCAN single point with band energies (18 atoms, 32 k-points, bands at 15 k-points, spin-polarised): 57 s on 4 vCPUs (Intel Xeon).", "r²SCAN+SOC single point with band energies, 2 runs (18 atoms, 32 k-points): 87 s (bands at 15 k-points) and 2.5 min (with a search for the band edges over many further k-points) on 16 vCPUs.", "Together these used 11 vCPU-hours."]}}